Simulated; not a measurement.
{"formula": "CaLa6Zn5", "space_group": "Cmmm", "property": "relaxed structure and formation energy", "method": {"name": "r²SCAN", "program": "dft", "known_error": "On alloys and other crystals with few anions or none in our tests, it missed measured formation enthalpies by 0.05 eV per atom and volumes by 1.5% on average. Its competing phases and elements may have used any of our builds. Put on one zero, their energies agreed within 0.13 meV per atom in nine of ten, but about one magnetic run in fifty ended in another state."}, "notes": ["A learned potential took the relaxation's first steps, and DFT finished it. No distortion of lower symmetry was looked for, except any that an order of spins or orbitals brings, so the crystal may be unstable against one.", "The hull is built from a list of measured and predicted phases of these elements, in the same method. Most of those were relaxed by a learned potential and then loosely by DFT, which in a few left the potential's cell as it was.", "The states at the Fermi level are averaged over about 0.1 eV.", "A label such as La1 counts that element's sites, in the structure's order.", "The formation energy is relative to fcc Ca, double hcp La and hcp Zn.", "Our list of phases has no other structure of this formula, so none was compared."], "structure": {"cell": {"a": 5.375, "b": 16.381, "c": 7.569}, "sites": [["Ca", "2a", 0, 0, 0], ["La", "4l", 0, 0.5, 0.2813], ["La", "8n", 0, 0.1769, 0.2586], ["Zn", "2d", 0, 0, 0.5], ["Zn", "4i", 0, 0.3519, 0], ["Zn", "4j", 0, 0.3348, 0.5]], "relaxed_in": "r²SCAN", "before_relaxation": {"source": "a calculated one from the Alexandria database", "space_group": "Cmmm", "cell": {"a": 5.386, "b": 16.359, "c": 7.606}, "sites": [["Ca", "2a", 0, 0, 0], ["La", "4l", 0, 0.5, 0.2787], ["La", "8n", 0, 0.176, 0.2589], ["Zn", "2d", 0, 0, 0.5], ["Zn", "4i", 0, 0.3489, 0], ["Zn", "4j", 0, 0.3346, 0.5]]}}, "values": {"formation_energy_eV_per_atom": -0.238, "energy_above_hull_meV_per_atom": 45, "cohesive_energy_eV_per_atom": 2.99, "band_gap_eV": 0.0, "states_at_fermi_level_per_eV_per_atom": 0.85, "unenhanced_sommerfeld_coefficient_mJ_per_K2_per_mol_of_atoms": 1.99, "density_g_per_cm3": 5.98, "volume_Å3_per_atom": 27.77, "magnetic_order": "none", "dimensions_of_bonding": 3, "is_polar": false, "nearest_neighbours_Å": {"La–Zn": 3.16, "Ca–La": 3.43}, "neighbours": {"Ca": "8 La (4 at 3.43 and 4 at 3.50 Å) and 6 Zn (4 at 3.62 and 2 at 3.78 Å)", "La1": "6 Zn (2 at 3.16, 2 at 3.17 and 2 at 3.23 Å), 5 La (1 at 3.31 and 4 at 3.96 Å) and 2 Ca at 3.43 Å", "La2": "7 Zn at 3.17 to 3.47 Å, 1 Ca at 3.50 Å and 6 La at 3.60 to 3.96 Å", "Zn1": "8 La (4 at 3.16 and 4 at 3.43 Å) and 2 Ca at 3.78 Å", "Zn2": "8 La (2 at 3.23, 4 at 3.36 and 2 at 3.47 Å) and 2 Ca at 3.62 Å", "Zn3": "8 La (4 at 3.17 and 4 at 3.26 Å) [cube]"}, "shortest_distances_of_other_pairs_Å": {"Zn–Zn": 3.79}, "lowest_mixture_of_other_formulas": [{"formula": "La2Zn", "space_group": "I4/mmm", "share_of_atoms": 0.5, "formation_energy_eV_per_atom": -0.242, "structure_is_by_analogy": true}, {"formula": "CaLaZn2", "space_group": "Fm-3m", "share_of_atoms": 0.333, "formation_energy_eV_per_atom": -0.322, "structure_is_from": "the Materials Project"}, {"formula": "LaZn", "space_group": "Pm-3m", "share_of_atoms": 0.167, "formation_energy_eV_per_atom": -0.329, "structure_is_from": "the Materials Project"}], "energy_above_that_mixture_meV_per_atom": 45}, "notes_on_the_results": {"notes": ["No lower state came from starting with parallel or opposed spins."]}, "run_times": {"relaxation_and_ground_state": ["The learned potential PET-MAD, first guess at the structure, which DFT may not use (12 atoms): 8 s on 4 vCPUs (AMD EPYC).", "r²SCAN single point, 3 runs (12 atoms): from 17 s (120 k-points, light settings) to 27 s (36 k-points, spin-polarised) on 4 vCPUs (AMD EPYC), summing to 64 s.", "r²SCAN single point, 15 runs: from 11 s (12 atoms, 120 k-points, spin-polarised, light settings) to 24 s (24 atoms, 80 k-points, spin-polarised, light settings) on 16 vCPUs (AMD EPYC), summing to 4.3 min.", "r²SCAN relaxation (12 atoms, 144 k-points, 5 steps): 19 s on 16 vCPUs (AMD EPYC).", "r²SCAN single point with band energies (12 atoms, 144 k-points, bands at 116 k-points): 25 s on 16 vCPUs (AMD EPYC).", "Together these used 86 vCPU-minutes."]}}